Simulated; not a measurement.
{"formula": "SrTiO3", "space_group": "Pm-3m", "property": "barrier to an ion's migration", "of": {"ion": "Sr", "charge": 2, "mechanism": "interstitial", "path": "the easiest"}, "method": {"name": "r²SCAN in a supercell, on paths from nudged elastic bands in the learned potential PET-MAD", "program": "The DFT code, with UPET 0.3.1 and ASE 3.30 for the paths", "known_error": "For insulators' own interstitials we have compared only four barriers with measurements, and plain r²SCAN was 0.2 to 0.4 eV too low for F in three fluorites, and 0.06 for Ag in AgBr; the highest of those barriers is about 1.0 eV."}, "notes": ["The barrier is the least energy, above the lowest form of one isolated interstitial, at which the hops that were found join into an endless path. The energy to make the interstitial, its binding to other defects, and zero-point motion are left out.", "The supercell has 80 atoms and repeats every 11.1 Å, with the crystal's lattice held. The interstitial is made by adding Sr²⁺, against a uniform background charge, so no polaron goes with it.", "The potential's own values, the hops' lengths and the size corrections come from structures that the learned potential PET-MAD relaxed and DFT didn't. The potential was trained on r²SCAN, and has no notion of charge.", "Each energy has its own size correction, for the strain between the defect and its periodic copies, which the potential finds in a cell of 320 atoms.", "Fixed settings of the search for hops, unless a run says otherwise: BFGS relaxes the defect's forms to 0.015 eV/Å or for 150 steps, whichever comes first. A band starts with 5 to 9 images between its ends, and has springs of 1 eV/Å² and the improved tangent. FIRE moves it to 0.3 eV/Å or for 25 steps, and then, with its top image climbing and looser limits for the others, to 0.04 eV/Å or for 80 steps. A band that passes a resting place is split there. A top image that hasn't settled is then moved on its own, by BFGS. A hop is given up if its ends relax to other places, if over 0.12 eV/Å is left on its top image, or if an atom jumps over 2.2 Å between images. In a larger cell BFGS relaxes each form and saddle to 0.01 eV/Å or for 110 steps, with a saddle kept from moving along its band. Any band still running 120 minutes into the search is stopped, and so is any relaxation at 180 minutes.", "Fixed settings of DFT's correction of a hop: it takes up to 10 quasi-Newton steps, which start from the potential's force constants and move no atom over 0.2 Å. They end once the next is predicted to change the energy by under 0.02 eV, or 0.06 after the last that is allowed, and that change is added. A saddle whose first forces reach 0.15 eV/Å (rms) is also tested by a step off it.", "The remaining notes are on the crystal's structure and ground state.", "The gap in r²SCAN is typically 20 to 30% too narrow, by our tests."], "caution": "Some of these results are doubtful; see the notes after them.", "values": {"barrier_eV": 1.27, "path_crosses_the_crystal": "along ⟨100⟩, or along a like direction in a separate row", "hops_calculated_in_DFT": [{"between": "two like forms of the interstitial", "atoms_move_by_Å": [1.47, 1.23, 1.21], "saddle_above_the_lowest_form_eV": 1.27}], "neighbours_of_the_ion_that_moves_farthest": {"at_the_limiting_saddle": "4 O at 2.18 to 2.30 Å and 3 Ti at 2.67 to 2.95 Å", "nearest_other_atom_there": "Sr at 2.68 Å", "nearest_O_there_had_they_not_moved": "1.67 to 2.28 Å"}, "size_correction_in_the_barrier_eV": -0.07, "by_the_learned_potential_alone": {"barrier_eV": 1.3, "energies_along_the_limiting_hop_without_size_correction_eV": [0.0, 0.1, 0.42, 1.01, 1.37, 0.53, 0.0], "limiting_hop_bows_by_Å": 0.3}}, "structure": {"cell": {"a": 3.907}, "sites": [["Sr", "1a", 0, 0, 0], ["Ti", "1b", 0.5, 0.5, 0.5], ["O", "3c", 0, 0.5, 0.5]], "relaxed_in": "r²SCAN", "starting_structure": "a measured one from the Crystallography Open Database"}, "measured": ["The measured activation energy for migration of its O atoms is 0.6 eV, for the hopping of isolated oxygen vacancies, from anelastic relaxation spectra (quoted by Cordero et al., arXiv:2410.08767, 2024).", "An activation energy can include the energy of making or freeing the defect that moves, and is a mean over the paths that are taken."], "ground_state": {"method": "r²SCAN", "program": "dft", "energy_above_hull_meV_per_atom": 0, "magnetic_order": "none"}, "notes_on_the_results": {"notes": ["In PET-MAD the perfect supercell is slightly unstable: relaxed from small random shifts, its atoms end up to 0.14 Å from their sites, and its energy falls by 1.0 meV per atom, or 0.08 eV in all. The hops are those of the distorted supercell, with one of each kind standing for the rest.", "As the potential relaxes it, without DFT, the interstitial is a pair of Sr atoms 2.44 Å apart, in place of one on a site of Sr.", "On the potential's interstitial and saddle, r²SCAN found forces of 0.11 eV/Å (rms). Relaxing them in r²SCAN moved atoms by up to 0.09 Å. That took 3 steps for the interstitial and 2 steps for the saddle.", "Joining hops into one network in all three directions takes 1.75 eV, by a calculation that rests partly on structures which only the potential relaxed.", "In the supercell the potential has 1.37 eV for the saddle that limits its own easiest path, and on the same structures, with no atom moved, a second potential, PET-OMat, has 1.27 eV.", "The search follows a limited number of forms and hops, and can miss a lower path. Of 3 candidate hops, 2 were followed to a saddle."]}, "run_times": {"this_property": ["The learned potential PET-MAD, relaxations and nudged elastic bands for an interstitial's hops (81 atoms, at least 2 paths, minima and saddles relaxed again with 321 atoms): 11 min on 16 vCPUs (AMD EPYC).", "The learned potential PET-MAD, finite-difference Hessian to precondition DFT's steps, 2 runs (81 atoms): 87 to 95 s each on 4 vCPUs (AMD EPYC).", "r²SCAN single point, 7 runs (81 atoms, 1 k-point, charged cell): 43 to 95 s each on 4 vCPUs, summing to 8.3 min.", "Together these used 3.6 vCPU-hours."]}}